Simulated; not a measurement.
{"formula": "RhPt8Ga6", "space_group": "R-3", "property": "plasma frequency and Fermi velocity", "method": {"name": "r²SCAN", "program": "The DFT code and BoltzTraP2 26.3.1", "known_error": "In our tests on 28 metals, its plasma frequencies missed the measured ones by 13% in the median and were mostly too high, most of all in the magnets Fe and FeSn, at 1.7 and 2.6 times the measured."}, "notes": ["BoltzTraP2 interpolated the bands from 12364 irreducible k-points. The sums over the Fermi surface are at 300 K, without spin–orbit coupling. The plasma frequency is Drude's, unscreened. All electrons are taken to have one mean free path λ, which isn't calculated. Correlations that make electrons heavier are left out."], "structure": {"cell": {"a": 7.234, "c": 15.627}, "sites": [["Rh", "3a", 0, 0, 0], ["Pt", "6c", 0, 0, 0.333], ["Pt", "18f", -0.0001, 0.3376, 0.891], ["Ga", "18f", 0, 0.6728, 0.9364]], "relaxed_in": "r²SCAN", "starting_structure": "a calculated one from the Alexandria database"}, "values": {"plasma_frequency_eV": 4.87, "rms_fermi_velocity_1e5_m_per_s": 5.72, "resistivity_times_mean_free_path_1e-16_ohm_m2": 15.5, "lowest_plasma_frequency_eV": 4.78, "highest_plasma_frequency_eV": 5.04, "resistivity_times_mean_free_path_along_best_axis_1e-16_ohm_m2": 15.3, "resistivity_times_mean_free_path_along_worst_axis_1e-16_ohm_m2": 15.5}, "ground_state": {"method": "r²SCAN", "program": "dft", "energy_above_hull_meV_per_atom": 58, "magnetic_order": "none"}, "notes_on_the_results": {"notes": ["The plasma frequency is 4.78 eV in the ab plane and 5.04 along c, with a root mean square of 4.87. On their own k-mesh, these sums have 0.44 states per eV and atom at the Fermi level.", "The resistivity times λ is 15.5 × 10⁻¹⁶ Ω m² in the ab plane and 15.3 along c, with a harmonic mean of 15.5."]}, "run_times": {"this_property": ["r²SCAN single point with band energies, 29 runs (15 atoms, 6×6×6 k-mesh): from 11 s (bands at 56 k-points) to 2.8 min (bands at 884 k-points) on 16 vCPUs, summing to 27 min.", "BoltzTraP2, band interpolation and Boltzmann transport, 4 runs (15 atoms, 6 bands): from 8 s (56 irreducible k-points) to 22 s (1,342 irreducible k-points) on 4 vCPUs (AMD EPYC), summing to 51 s.", "BoltzTraP2, band interpolation and Boltzmann transport, 2 runs (15 atoms, 6 bands): 45 s (4,075 irreducible k-points) and 8.4 min (12,364 irreducible k-points) on 32 vCPUs.", "Together these used 12 vCPU-hours."]}}